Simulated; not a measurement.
{"formula": "Cs2NaScF6", "space_group": "Fm-3m", "property": "point defect", "of": {"defect": "Na vacancy"}, "method": {"name": "DD-RSH-CAM supercell at one k-point, with the atoms held where r²SCAN left them after a search in PBEsol, and corrected for its size", "program": "VASP 6.6.1, with our DFT code for the band gap and the permittivities, and pydefect 0.10.1 for the correction"}, "notes": ["Charges from +1 to −1 were calculated, in a supercell of 60 atoms whose images lie 10.8 Å apart. There, at one mean-value k-point, away from Γ, VASP relaxed ten defect structures with PBEsol, and then, with r²SCAN, the best at each charge that the defect held. A relaxation stops, often at its first step in the second functional, once it is predicted to gain under 4 meV more in the first or 8 meV in the second, and that gain is counted. One that runs out of steps may have up to 50 meV left. The size correction (after Kumagai and Oba) uses a static permittivity of 7.0.", "VASP then ran DD-RSH-CAM on four of the defect's structures and on the perfect cell, with the atoms held. Those are the states that were stable in r²SCAN or might become so, and the hybrid hasn't tested any other charge. The valence-band top is the perfect cell's highest level, moved by r²SCAN's step from its k-point to the true top, and the gap of 13.3 eV is DD-RSH-CAM's by our DFT code. DD-RSH-CAM's share of exact exchange falls from 100% at short range to 44% at long range, which is the inverse of the crystal's electronic permittivity, and is half way between at 0.3 Å.", "Only the nearest neighbours are listed, so longer bonds may be left out.", "The remaining notes are on the crystal's structure and ground state.", "The gap of a halide in r²SCAN is typically 25 to 35% too narrow, by our tests."], "caution": "Some of these results are doubtful; see the notes after them.", "structure": {"cell": {"a": 8.823}, "sites": [["Cs", "8c", 0.25, 0.25, 0.25], ["Na", "4a", 0, 0, 0], ["Sc", "4b", 0.5, 0.5, 0.5], ["F", "24e", 0.2697, 0, 0]], "relaxed_in": "r²SCAN", "starting_structure": "a calculated one from the Materials Project"}, "values": {"host_band_gap_eV": 13.27, "stable_charges": [1, 0, -1], "further_charges_may_be_stable": true, "transition_levels": [{"charges": "+1/0", "above_valence_band_eV": 3.11, "below_conduction_band_eV": 10.16}, {"charges": "0/-1", "above_valence_band_eV": 3.48, "below_conduction_band_eV": 9.78}]}, "ground_state": {"method": "r²SCAN", "program": "our DFT code", "energy_above_hull_meV_per_atom": 0, "magnetic_order": "none"}, "notes_on_the_results": {"notes": ["As the Fermi level rises through the gap, the defect's charge goes from +1 to 0, then −1. (+1/0) lies 3.11 eV above the valence-band top and 10.16 eV below the conduction-band bottom. (0/−1) lies 3.48 eV above the valence-band top and 9.78 eV below the conduction-band bottom.", "Counting from the valence-band top, the study from r²SCAN's energies, in HSE06's gap of 9.4 eV, has (0/−1) at 2.16 eV. That puts (0/−1) 7.28 eV below HSE06's conduction-band bottom. That study's energy at a charge of 0 isn't plain r²SCAN's, whose self-interaction tends to spread a carrier. The trapped hole's energy is taken from its orbital, as calculated in the same structure without that carrier.", "At a charge of −1, its 6 nearest F (at first 2.38 Å away) move about 0.15 Å outwards. At a charge of 0, with one unpaired electron and 96% of the atoms' spin on one F, its 6 nearest F (at first 2.38 Å away) move by up to 0.2 Å outwards and 0.2 Å inwards. At a charge of +1, one F atom nearby moves 1.2 Å towards the site, and then has 1 F at 1.41 Å, while one other F atom moves 1.2 Å towards the site.", "At a charge of +1, DD-RSH-CAM leaves a force of 3.1 eV/Å, net of any in the perfect cell, on an atom, so that state might gain up to some tenths of an eV by relaxing. With self-interaction taken out, the study in r²SCAN traps a hole 2.16 eV from the valence-band top, at a charge of 0. Methods can differ by half an eV or more on such a carrier, even on one structure.", "No starting structure put a second hole into the first one's distortion, so a state with two may lie lower than any here, which would deepen its level or add one.", "In the study in r²SCAN, the last hole at a charge of +1 is bound hardly more deeply, if at all, than one that traps itself in the perfect crystal, which gains 1.57 eV with its self-interaction avoided. So it may belong or pass to the host, and that charge may not be stable. In our tests on seven alkali halides, DD-RSH-CAM's gap was within 0.45 eV of the measured one in five, and 0.8 and 1.3 eV too wide in the two fluorides. So this gap may be too wide, and levels may lie nearer one edge or both than is given."], "on_the_method": {"known_error": "This sort of defect wasn't checked systematically, but donors' levels deeper than 0.1 eV were 0.4 eV from measured ones on average, and anion vacancies' 0.2 eV."}}, "run_times": {"this_property": ["Our DFT code, r²SCAN DFPT permittivity and Born charges with their ground state (10 atoms, 4×4×4 k-mesh, further k-points of its own for the field's response): 14 s on 4 vCPUs (AMD EPYC).", "Our DFT code, RPA@r²SCAN dielectric matrix at one q-point with its ground state (10 atoms, 4 k-points, 716 empty bands, 150 eV screening cutoff): 5 s on 16 vCPUs (AMD EPYC).", "Our DFT code, DD-RSH-CAM single point (10 atoms, 3×3×3 k-mesh): 19 s on 16 vCPUs (Intel Xeon).", "Our DFT code, DD-RSH-CAM's screened stand-in single point with band energies (10 atoms, 3×3×3 k-mesh, bands at 3 k-points): 15 s on 16 vCPUs (AMD EPYC).", "Our DFT code, r²SCAN single point (10 atoms, 4×4×4 k-mesh): 4 s on 4 vCPUs (AMD EPYC).", "Our DFT code, HSE06 single point with band energies (10 atoms, 3×3×3 k-mesh, bands at 3 k-points): 15 s on 16 vCPUs (AMD EPYC).", "Our DFT code, r²SCAN single point with band energies (10 atoms, 5×5×5 k-mesh, bands at 4 k-points): 4 s on 4 vCPUs (AMD EPYC).", "Our DFT code, r²SCAN DFPT Γ-point phonons, permittivity and Born charges with their ground state (10 atoms, 4×4×4 k-mesh, further k-points of its own for the field's response): 33 s on 4 vCPUs (AMD EPYC).", "pydefect, finite-size charge corrections, 17 runs: 2 to 4 s each on 4 vCPUs, summing to 36 s.", "Its runs, timed or not, include those on the perfect crystal, and the semilocal search for the defect's structures."]}}